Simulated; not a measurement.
{"series": "Ions by the loss of H from MO2H2, in the gas", "what_changes": "the central atom, M", "about": "These values are gathered from the members' own records, and the series may have further members that aren't given here. A pair of members is compared in the methods that have both. The methods disagree on it if two put it in opposite orders, each by more than any stated margin, and it's otherwise too close to tell if one is within that margin. Signs are counted likewise. A percentage is null where the mean size is within the margin. Agreement between methods doesn't show that they're right.", "quantities": [{"quantity": "the threshold at 0 K of dissociative attachment, with the electron on what is lost, in eV", "methods_and_checks": ["A threshold is the least energy that an electron has to bring for the parts at rest, with no barrier or resonance calculated, and a negative one means that the step gives out energy. Single points in PySCF, in a triple-zeta basis with diffuse functions (quadruple zeta for CCSD(T)), on ωB97X-D3(BJ) structures, with a shared spin–orbit shift and, unless the value is vertical, zero-point energy. A member may never have been made. Each ion has the lowest form that any start reached. Other isomers weren't searched for, and may lie lower. Thresholds of attachment aren't checked against measurements."], "members": [{"member": "e⁻ + CrO2H2 → CrO2H + H⁻", "note": "ωB97M-V is 0.35 eV from CCSD(T) for this value, so the main value is unsure. The double hybrid lies 2.29 eV outside the other functionals' range for this value. Either side may be wrong, as where one determinant describes a species badly. Its own record has more doubts.", "ωB97M-V": 1.34, "PBE0-D3(BJ)": 1.42, "r²SCAN-D4": 1.66, "B2GP-PLYP-D3(BJ)": 3.95, "CCSD(T)": 1.69}, {"member": "e⁻ + MoO2H2 → MoO2H + H⁻", "ωB97M-V": 2.21, "PBE0-D3(BJ)": 2.31, "r²SCAN-D4": 2.31, "B2GP-PLYP-D3(BJ)": 2.49, "CCSD(T)": 2.32}, {"member": "e⁻ + WO2H2 → WO2H + H⁻", "ωB97M-V": 2.67, "PBE0-D3(BJ)": 2.76, "r²SCAN-D4": 2.72, "B2GP-PLYP-D3(BJ)": 2.91, "CCSD(T)": 2.73}, {"member": "e⁻ + RuO2H2 → RuO2H + H⁻", "ωB97M-V": 2.19, "PBE0-D3(BJ)": 2.31, "r²SCAN-D4": 2.34, "B2GP-PLYP-D3(BJ)": 2.5, "CCSD(T)": 2.31}, {"member": "e⁻ + IrO2H2 → IrO2H + H⁻", "ωB97M-V": 1.08, "PBE0-D3(BJ)": 1.31, "r²SCAN-D4": 1.35, "B2GP-PLYP-D3(BJ)": 1.07, "CCSD(T)": 0.95}, {"member": "e⁻ + SO2H2 → HSO2 + H⁻", "ωB97M-V": 2.17, "PBE0-D3(BJ)": 2.25, "r²SCAN-D4": 2.09, "B2GP-PLYP-D3(BJ)": 2.37, "CCSD(T)": 2.28}], "agreement": {"margin": 0.05, "all methods": {"on_each_member's_sign": {"agree": 6, "disagree": 0}, "on_each_pair's_order": {"agree": 8, "disagree": 4, "too_close_to_tell": 3}}, "PBE0-D3(BJ) against ωB97M-V": {"on_each_member's_sign": {"agree": 6, "disagree": 0}, "on_each_pair's_order": {"agree": 12, "disagree": 0, "too_close_to_tell": 3}, "mean_difference": 0.117, "mean_absolute_difference_as_percent_of_the_mean_size": 6.0, "mean_absolute_difference_in_changes_between_members_as_percent_of_their_mean_size": 8.3}, "r²SCAN-D4 against ωB97M-V": {"on_each_member's_sign": {"agree": 6, "disagree": 0}, "on_each_pair's_order": {"agree": 12, "disagree": 0, "too_close_to_tell": 3}, "mean_difference": 0.135, "mean_absolute_difference_as_percent_of_the_mean_size": 8.3, "mean_absolute_difference_in_changes_between_members_as_percent_of_their_mean_size": 25.6}, "B2GP-PLYP-D3(BJ) against ωB97M-V": {"on_each_member's_sign": {"agree": 6, "disagree": 0}, "on_each_pair's_order": {"agree": 8, "disagree": 4, "too_close_to_tell": 3}, "mean_difference": 0.605, "mean_absolute_difference_as_percent_of_the_mean_size": 31.3, "mean_absolute_difference_in_changes_between_members_as_percent_of_their_mean_size": 127.3}, "CCSD(T) against ωB97M-V": {"on_each_member's_sign": {"agree": 6, "disagree": 0}, "on_each_pair's_order": {"agree": 12, "disagree": 0, "too_close_to_tell": 3}, "mean_difference": 0.103, "mean_absolute_difference_as_percent_of_the_mean_size": 7.5, "mean_absolute_difference_in_changes_between_members_as_percent_of_their_mean_size": 24.4}}}, {"quantity": "the threshold at 0 K of dissociative ionisation, in eV", "methods_and_checks": ["A threshold is the least energy that an electron has to bring for the parts at rest, with no barrier or resonance calculated, and a negative one means that the step gives out energy. Single points in PySCF, in a triple-zeta basis with diffuse functions (quadruple zeta for CCSD(T)), on ωB97X-D3(BJ) structures, with a shared spin–orbit shift and, unless the value is vertical, zero-point energy. A member may never have been made. Each ion has the lowest form that any start reached. Other isomers weren't searched for, and may lie lower. The check that follows covers only the members that are marked as within it. On 16 measured thresholds of dissociative ionisation (of halomethanes, three hydrides and three carbonyls), ωB97M-V is off by a mean of 0.25 eV (2.1%), which passes the limit of 3% that was set beforehand, as do its trends."], "members": [{"member": "e⁻ + CrO2H2 → CrO2H⁺ (rearranged) + H + 2 e⁻", "note": "CrO2H⁺ has 1 stretched or broken Cr–H bond (2.56 Å) and 1 new O–H contact at a bonding distance (0.97 Å). So this value isn't comparable with an intact ion's. ωB97M-V is 0.79 eV from CCSD(T) for this value, so the main value is unsure. CCSD(T) is unsure, since its triples move it by 1.26 eV for this value. Its own record has more doubts.", "ωB97M-V": 9.16, "PBE0-D3(BJ)": 9.1, "r²SCAN-D4": 10.07, "B2GP-PLYP-D3(BJ)": 10.86, "CCSD(T)": 9.95}, {"member": "e⁻ + MoO2H2 → MoO2H⁺ (rearranged) + H + 2 e⁻", "note": "MoO2H⁺ has 1 stretched or broken Mo–H bond (2.69 Å) and 1 new O–H contact at a bonding distance (0.97 Å). So this value isn't comparable with an intact ion's. ωB97M-V is 0.43 eV from CCSD(T) for this value, so the main value is unsure.", "ωB97M-V": 10.78, "PBE0-D3(BJ)": 10.82, "r²SCAN-D4": 11.3, "B2GP-PLYP-D3(BJ)": 11.22, "CCSD(T)": 11.21}, {"member": "e⁻ + WO2H2 → WO2H⁺ + H + 2 e⁻", "ωB97M-V": 12.52, "PBE0-D3(BJ)": 12.36, "r²SCAN-D4": 12.42, "B2GP-PLYP-D3(BJ)": 12.19, "CCSD(T)": 12.31}, {"member": "e⁻ + RuO2H2 → RuO2H⁺ (rearranged) + H + 2 e⁻", "note": "RuO2H⁺ has 1 stretched or broken Ru–H bond (2.50 Å) and 1 new O–H contact at a bonding distance (0.97 Å). So this value isn't comparable with an intact ion's. ωB97M-V is 0.59 eV from CCSD(T) for this value, so the main value is unsure. CCSD(T) is unsure, since its triples move it by 0.67 eV for this value."}, {"member": "e⁻ + IrO2H2 → IrO2H⁺ + H + 2 e⁻", "ωB97M-V": 12.8, "PBE0-D3(BJ)": 12.72, "r²SCAN-D4": 12.69, "B2GP-PLYP-D3(BJ)": 12.49, "CCSD(T)": 12.52}, {"member": "e⁻ + SO2H2 → HSO2⁺ (rearranged) + H + 2 e⁻", "note": "HSO2⁺ has 1 stretched or broken S–H bond (2.16 Å) and 1 new O–H contact at a bonding distance (0.98 Å). So this value isn't comparable with an intact ion's.", "ωB97M-V": 10.71, "PBE0-D3(BJ)": 10.94, "r²SCAN-D4": 10.94, "B2GP-PLYP-D3(BJ)": 10.8, "CCSD(T)": 10.87}]}, {"quantity": "the threshold at 0 K of dissociative attachment, with the electron on what remains, in eV", "methods_and_checks": ["A threshold is the least energy that an electron has to bring for the parts at rest, with no barrier or resonance calculated, and a negative one means that the step gives out energy. Single points in PySCF, in a triple-zeta basis with diffuse functions (quadruple zeta for CCSD(T)), on ωB97X-D3(BJ) structures, with a shared spin–orbit shift and, unless the value is vertical, zero-point energy. A member may never have been made. Each ion has the lowest form that any start reached. Other isomers weren't searched for, and may lie lower. Thresholds of attachment aren't checked against measurements."], "members": [{"member": "e⁻ + CrO2H2 → CrO2H⁻ + H", "note": "ωB97M-V is 0.60 eV from CCSD(T) for this value, so the main value is unsure. CCSD(T) is unsure, since its triples move it by 0.88 eV for this value. Its own record has more doubts.", "ωB97M-V": -1.09, "PBE0-D3(BJ)": -1.12, "r²SCAN-D4": -0.45, "B2GP-PLYP-D3(BJ)": 0.32, "CCSD(T)": -0.49}, {"member": "e⁻ + MoO2H2 → MoO2H⁻ + H", "ωB97M-V": 0.65, "PBE0-D3(BJ)": 0.65, "r²SCAN-D4": 0.86, "B2GP-PLYP-D3(BJ)": 0.97, "CCSD(T)": 0.83}, {"member": "e⁻ + WO2H2 → WO2H⁻ + H", "note": "The methods disagree on the spin of WO2H⁻: the triplet is lower in PBE0-D3(BJ), by up to 0.04 eV. The relaxed WO2H⁻ is taken as the singlet in every method. In ωB97M-V, WO2H⁻ is a mixture of spins (⟨S²⟩ is 0.55, against 0.00 for a pure singlet), and no energy is corrected for that.", "ωB97M-V": 1.24, "PBE0-D3(BJ)": 1.29, "r²SCAN-D4": 1.35, "B2GP-PLYP-D3(BJ)": 1.47, "CCSD(T)": 1.36}, {"member": "e⁻ + RuO2H2 → RuO2H⁻ + H", "ωB97M-V": -0.03, "PBE0-D3(BJ)": 0.1, "r²SCAN-D4": 0.36, "B2GP-PLYP-D3(BJ)": 0.29, "CCSD(T)": 0.14}, {"member": "e⁻ + IrO2H2 → IrO2H⁻ + H", "ωB97M-V": -0.17, "PBE0-D3(BJ)": -0.05, "r²SCAN-D4": 0.18, "B2GP-PLYP-D3(BJ)": -0.08, "CCSD(T)": -0.08}, {"member": "e⁻ + SO2H2 → HSO2⁻ + H", "ωB97M-V": 0.36, "PBE0-D3(BJ)": 0.43, "r²SCAN-D4": 0.46, "B2GP-PLYP-D3(BJ)": 0.39, "CCSD(T)": 0.43}], "agreement": {"margin": 0.05, "all methods": {"on_each_member's_sign": {"agree": 3, "disagree": 2, "too_close_to_tell": 1}, "on_each_pair's_order": {"agree": 13, "disagree": 1, "too_close_to_tell": 1}}, "PBE0-D3(BJ) against ωB97M-V": {"on_each_member's_sign": {"agree": 4, "disagree": 0, "too_close_to_tell": 2}, "on_each_pair's_order": {"agree": 15, "disagree": 0}, "mean_difference": 0.0567, "mean_absolute_difference_as_percent_of_the_mean_size": 11.3, "mean_absolute_difference_in_changes_between_members_as_percent_of_their_mean_size": 8.1}, "r²SCAN-D4 against ωB97M-V": {"on_each_member's_sign": {"agree": 4, "disagree": 1, "too_close_to_tell": 1}, "on_each_pair's_order": {"agree": 15, "disagree": 0}, "mean_difference": 0.3, "mean_absolute_difference_as_percent_of_the_mean_size": 50.8, "mean_absolute_difference_in_changes_between_members_as_percent_of_their_mean_size": 25.4}, "B2GP-PLYP-D3(BJ) against ωB97M-V": {"on_each_member's_sign": {"agree": 4, "disagree": 1, "too_close_to_tell": 1}, "on_each_pair's_order": {"agree": 13, "disagree": 1, "too_close_to_tell": 1}, "mean_difference": 0.4, "mean_absolute_difference_as_percent_of_the_mean_size": 67.8, "mean_absolute_difference_in_changes_between_members_as_percent_of_their_mean_size": 53.0}, "CCSD(T) against ωB97M-V": {"on_each_member's_sign": {"agree": 5, "disagree": 0, "too_close_to_tell": 1}, "on_each_pair's_order": {"agree": 15, "disagree": 0}, "mean_difference": 0.205, "mean_absolute_difference_as_percent_of_the_mean_size": 34.7, "mean_absolute_difference_in_changes_between_members_as_percent_of_their_mean_size": 20.5}}}]}